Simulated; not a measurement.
{"formula": "Sr2Ir2GaSn3", "space_group": "Cm", "property": "Mössbauer parameters", "of": {"nucleus": "193Ir"}, "method": {"name": "r²SCAN", "program": "dft", "known_error": "These runs use's own PAW data, which differ from the ground state's."}, "notes": ["Spin–orbit coupling is left out, which can move the gradients at and beside Ir and Sn. In our tests it moved some heavy elements' by next to nothing, and Bi's in Bi₂Se₃ by over half."], "values": {"sites": {"Ir1": {"isomer_shift_mm_per_s": 0.11, "quadrupole_splitting_mm_per_s": -1.53, "Vzz_1e21_V_per_m2": -9.76, "asymmetry": 0.31, "Vzz_axis": "along b"}, "Ir2": {"isomer_shift_mm_per_s": 0.05, "quadrupole_splitting_mm_per_s": -1.59, "Vzz_1e21_V_per_m2": -10.0, "asymmetry": 0.43, "Vzz_axis": "along b"}}, "mean_isomer_shift_mm_per_s": 0.08}, "structure": {"cell": {"a": 11.657, "b": 4.326, "c": 7.506, "beta": 89.99}, "sites": [["Sr", "2a", 0, 0, 0], ["Sr", "2a", 0.1196, 0, 0.4812], ["Ir", "2a", 0.2695, 0, 0.0074], ["Ir", "2a", 0.8364, 0, 0.4986], ["Ga", "2a", 0.7329, 0, 0.193], ["Sn", "2a", 0.3986, 0, 0.7016], ["Sn", "2a", 0.4027, 0, 0.2998], ["Sn", "2a", 0.7085, 0, 0.8056]], "relaxed_in": "r²SCAN", "starting_structure": "a calculated one from the Open Quantum Materials Database"}, "ground_state": {"method": "r²SCAN", "program": "dft", "energy_above_hull_meV_per_atom": 27, "magnetic_order": "none"}, "notes_on_the_results": {"notes": ["The parameters are for atoms at rest. Velocities are for the γ ray of 73 keV. The splitting has the sign of eQVzz, for the ground level's tabulated quadrupole moment Q of +751 mb (Stone, IAEA, INDC(NDS)-0833, 2021). A site's number counts its element's sites in the structure's order.", "By Löwdin's projections in the DFT code, Ir1's d orbitals hold 8.21 electrons, and dxy + dx²−y² − (dxz + dyz)/2 − dz² is −0.01, with z along the axis of Vzz; Ir2's d orbitals hold 8.21 electrons, and dxy + dx²−y² − (dxz + dyz)/2 − dz² is −0.03, with z along the axis of Vzz. These counts move charge from anions to cations, so they compare only between sites with like neighbours, and to about 0.03 electron. A positive imbalance makes Vzz more positive, but uneven p orbitals, which aren't counted, often outweigh it.", "The isomer shift is against Ir metal, from the density at the nucleus by a straight line that is fitted to the measured shifts of 7 sites. So few sites make the known error itself unsure, and five of them are complex ions, which we calculated in salts of our own choice."]}, "run_times": {"this_property": ["r²SCAN single point with electric field gradients (8 atoms, 2,058 k-points): 60 s on 16 vCPUs (Intel Xeon).", "r²SCAN single point with electric field gradients on a coarser k-mesh as a check (8 atoms, 960 k-points): 70 s on 4 vCPUs (Intel Xeon).", "r²SCAN single point (8 atoms, 540 k-points): 23 s on 16 vCPUs (AMD EPYC).", "Together these used 27 vCPU-minutes."]}}